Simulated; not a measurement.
{"material": "Ir(001) on LiTaO₃(11−20) (lithium niobate structure)", "family": "metal films on oxides and halides", "design": {"metal": "Ir(001)", "substrate": "LiTaO3(11-20)"}, "interface": "Ir(001) on LiTaO₃(11−20) (lithium niobate structure)", "metal_structure": "fcc", "model": "A clean film on a clean face, at 0 K. It is strained to a common cell with at least six of its atoms to a layer, and never to a smaller one or a multiple of that, even where the two lattices match, so it usually meets the face at many different sites. The work of adhesion is the work to part them, or twice the metal's surface energy if that is less. The contact angle follows from it by the Young–Dupré equation.", "method": "r²SCAN+rVV10 with PAW, in the DFT code. The learned potential PET-MAD searched for the face's reconstruction and the film's placing, and DFT relaxed the lowest that it found, with the ceramic's lower half held and the film's outer layers rigid. There is no dipole correction. The search had left different reconstructions on the slab's top and its underside, and the film was laid on each. The first is the top's, and the second is the underside's, copied to the top. The work is counted from the more stable interface, which is the first, to the lower of the two bare slabs and of the two free films. The structures, the distances and the work before the sides relax are that interface's. The ceramic's surface energy is that of a slab with the lower of those two reconstructions on both sides, by r²SCAN+rVV10, with its own PAW datasets and a smooth cutoff centred on 540 eV. Each material's crystal, the ceramic's surface energy and the metal's were calculated once beforehand, and aren't among this design's timed runs. The crystals are from the DFT code, and a surface energy whose method isn't given above is from the DFT code.", "check_against_measurements": {"summary": "The work of adhesion was compared with published wetting, mostly read at second hand (Harding 1970, Ogino 1973, Li 1992, Gladkikh 2015, and others). Nearly all is of liquid drops, whose works were divided by 0.78, the median ratio of the liquids' measured tensions to the calculated surface energies. On 46 pairs, changes were 0.73 J/m² off, against 0.84 for predicting none, but changes of substrate alone were no better than predicting none, and Fe, Co and Ni on silica came out about 1 J/m² too low. So the least change is supported only for a change of metal. A single contact angle, fitted to all pairs, does better, at 0.60. Pairs that reacted in the laboratory were left out, though some are allowed here, such as Ti on MgO. The angle was not scored, and the height and the barrier are unchecked. Three pairs that were found later, on Y₂O₃ and BaTiO₃, were missed by 0.4 to 0.6 J/m², and leave those figures nearly as they are. Only 16 of the listed crystals were compared, so the rest are unchecked, as are films of Sb, Bi and compounds.", "properties": {"work of adhesion": {"bar": "missed, with an error in a change of 0.73 J/m² where at most 0.45 was allowed, and 73% of signs right where 80% were needed", "least_change_taken_as_resolved": "0.8 J/m²"}}, "failed": {"a work of adhesion's change between two substrates": "an error in a change of 0.68 J/m², against a bar of 0.45 and 0.60 for predicting no change"}}, "warnings": ["There is no Hubbard U, and no spin unless the metal is a magnet, so electrons that pass to the oxide's cations are poorly described."], "caution": "Some of these results are doubtful; see the notes after them.", "work_of_adhesion_J_per_m2": 1.63, "work_to_part_J_per_m2": 1.63, "work_to_part_before_sides_relax_J_per_m2": 3.38, "work_to_part_by_PET_MAD_J_per_m2": null, "given_back_as_sides_relax_J_per_m2": null, "contact_angle_degrees": 123, "metal_surface_energy_J_per_m2": 3.55, "ceramic_surface_energy_mean_of_both_faces_J_per_m2": 1.48, "first_layer_above_highest_ceramic_atom_angstrom": 1.53, "first_layer_to_nearest_ceramic_atom": {"Ir–O": {"least_angstrom": 1.98, "mean_angstrom": 2.35, "film_atoms": 11, "film_atoms_near_the_least": 8, "near_means_within_angstrom": 0.35}, "Ir–Li": {"least_angstrom": 2.86, "mean_angstrom": 3.22, "film_atoms": 11, "film_atoms_near_the_least": 7, "near_means_within_angstrom": 0.35}, "Ir–Ta": {"least_angstrom": 2.64, "mean_angstrom": 3.13, "film_atoms": 11, "film_atoms_near_the_least": 7, "near_means_within_angstrom": 0.35}}, "in_the_top_angstrom_of_a_cell_of_the_bare_face": "3 O, 2 Li and 1 Ta, for the reconstruction under the film", "area_angstrom2": 81.3, "film_principal_strains": [0.0374, -0.0308], "angle_as_laid_between_film_shortest_in_plane_bond_and_face_shortest_repeat_degrees": 14.9, "k_mesh": [3, 3, 1], "electron_barrier_with_HSE06_edges_eV": 1.96, "ceramic_HSE06_gap_on_its_mesh_eV": 5.5, "barrier_range_over_the_middle_atoms_eV": 0.8, "barrier_definition": "The bulk's HSE06 conduction edge, lined up on the electrostatic potential at the slab's middle atoms, less the slab's r²SCAN+rVV10 Fermi level. The range is the span of those atoms' line-ups. That span is between single sites of a thin, relaxed slab, and isn't the mean's error. In 173 test designs the innermost atoms alone moved the mean by at most about 0.25 eV.", "crystals": ["LiTaO₃ is indexed in R3c, with a = 5.116 Å, c = 13.763 Å, as DFT relaxed it. It started from the Crystallography Open Database's entry 2101846, which PET-MAD relaxed first."], "structure_relaxed_by_PET_MAD": {"cell_angstrom": [[-6.998, 5.435, 0.0], [-7.961, -5.435, 0.0], [0.0, 0.0, 28.813]], "elements": ["O", "O", "O", "O", "O", "O", "Li", "Li", "Li", "Li", "Ta", "Ta", "Ta", "Ta", "O", "O", "O", "O", "O", "O", "O", "O", "O", "O", "O", "O", "Li", "Li", "Li", "Li", "Ta", "Ta", "Ta", "Ta", "O", "O", "O", "O", "O", "O", "O", "O", "O", "O", "O", "O", "Li", "Li", "Li", "Li", "Ta", "Ta", "Ta", "Ta", "O", "O", "O", "O", "O", "O", "O", "O", "O", "O", "O", "O", "Li", "Li", "Li", "Li", "Ta", "Ta", "Ta", "Ta", "O", "O", "O", "O", "O", "O", "Ir", "Ir", "Ir", "Ir", "Ir", "Ir", "Ir", "Ir", "Ir", "Ir", "Ir", "Ir", "Ir", "Ir", "Ir", "Ir", "Ir", "Ir", "Ir", "Ir", "Ir", "Ir", "Ir", "Ir", "Ir", "Ir", "Ir", "Ir", "Ir", "Ir", "Ir", "Ir", "Ir", "Ir", "Ir", "Ir", "Ir", "Ir", "Ir", "Ir", "Ir", "Ir", "Ir", "Ir"], "positions_angstrom": [[-5.466, 0.146, 5.868], [-12.945, 0.146, 5.868], [-8.052, -0.55, 6.548], [-7.571, 4.885, 6.548], [-7.205, 2.365, 6.185], [-7.687, -3.07, 6.185], [-6.702, -1.518, 5.5], [-6.221, 3.917, 5.5], [-11.514, -0.266, 7.16], [-4.035, -0.266, 7.16], [-8.926, -2.094, 7.436], [-8.445, 3.341, 7.436], [-6.665, 0.72, 7.097], [-7.146, -4.715, 7.097], [-10.702, -1.953, 7.128], [-3.223, -1.953, 7.128], [-13.277, -0.723, 8.332], [-5.798, -0.723, 8.332], [-8.872, -3.904, 8.319], [-8.391, 1.531, 8.319], [-8.604, -1.261, 9.078], [-8.123, 4.174, 9.078], [-5.748, 1.802, 8.541], [-6.229, -3.633, 8.541], [-3.409, 0.478, 9.152], [-10.888, 0.478, 9.152], [-4.297, 3.025, 8.436], [-4.778, -2.41, 8.436], [-7.641, -2.754, 9.97], [-7.16, 2.681, 9.97], [-5.335, 0.293, 9.916], [-12.814, 0.293, 9.916], [-1.669, 0.529, 9.919], [-9.148, 0.529, 9.919], [-7.137, 0.518, 10.551], [-7.619, -4.917, 10.551], [-9.756, -3.256, 10.812], [-9.275, 2.178, 10.812], [-12.434, -1.335, 10.846], [-4.907, -1.317, 10.849], [-4.673, 1.409, 11.479], [-12.172, 1.404, 11.496], [-9.506, -0.499, 11.525], [-2.007, -0.52, 11.515], [-6.871, 3.183, 11.872], [-7.375, -2.224, 11.836], [-7.565, 0.005, 12.454], [-7.163, 5.452, 12.452], [-11.081, 0.004, 12.491], [-3.659, -0.083, 12.353], [-9.318, -2.334, 12.485], [-8.798, 3.085, 12.52], [-5.038, 3.022, 12.384], [-5.537, -2.379, 12.366], [-11.147, -2.065, 13.061], [-3.648, -2.224, 13.046], [-13.339, -0.527, 13.376], [-5.784, -0.568, 13.389], [-8.987, -3.91, 13.459], [-8.447, 1.469, 13.436], [-8.675, -1.201, 14.036], [-8.207, 4.27, 14.071], [-5.368, 2.187, 14.206], [-5.994, -3.128, 14.154], [-3.374, 0.366, 14.156], [-10.935, 0.484, 14.527], [-11.648, -2.253, 14.953], [-10.742, 2.737, 14.884], [-7.796, -2.626, 15.002], [-7.284, 2.819, 15.069], [-5.143, 0.343, 14.909], [-12.852, 0.509, 14.837], [-1.71, 0.427, 15.205], [-9.019, 0.305, 15.223], [-7.031, 0.435, 15.583], [-7.733, -4.524, 15.58], [-10.227, -3.171, 15.635], [-9.102, 2.192, 15.684], [-12.84, -1.043, 16.046], [-4.554, -1.358, 15.955], [-13.308, 6.233, 17.532], [-10.632, 5.297, 17.336], [-8.131, 4.318, 17.645], [-12.483, 8.703, 17.614], [-16.794, 4.769, 17.568], [-14.27, 3.778, 17.72], [-11.697, 2.814, 17.603], [-16.003, 7.306, 17.643], [-9.753, 7.739, 17.582], [-15.037, 1.28, 17.591], [-19.436, 5.793, 17.589], [-14.19, 7.969, 19.462], [-11.598, 6.987, 19.4], [-9.019, 6.012, 19.454], [-6.333, 5.004, 19.514], [-17.764, 6.515, 19.444], [-15.16, 5.536, 19.504], [-12.499, 4.546, 19.504], [-9.858, 3.545, 19.523], [-18.588, 3.985, 19.479], [-15.992, 3.006, 19.5], [-13.346, 2.034, 19.496], [-13.349, 6.247, 21.395], [-10.717, 5.259, 21.395], [-8.085, 4.271, 21.395], [-12.45, 8.718, 21.395], [-16.88, 4.765, 21.395], [-14.248, 3.777, 21.395], [-11.616, 2.789, 21.395], [-15.981, 7.235, 21.395], [-9.818, 7.73, 21.395], [-15.147, 1.306, 21.395], [-19.512, 5.753, 21.395], [-14.216, 7.976, 23.313], [-11.584, 6.988, 23.313], [-8.951, 6.0, 23.313], [-6.319, 5.012, 23.313], [-17.747, 6.494, 23.313], [-15.115, 5.506, 23.313], [-12.482, 4.518, 23.313], [-9.85, 3.53, 23.313], [-18.646, 4.024, 23.313], [-16.013, 3.036, 23.313], [-13.381, 2.047, 23.313]]}, "structure_relaxed_by_DFT": {"cell_angstrom": [[-6.998, 5.435, 0.0], [-7.961, -5.435, 0.0], [0.0, 0.0, 28.813]], "elements": ["O", "O", "O", "O", "O", "O", "Li", "Li", "Li", "Li", "Ta", "Ta", "Ta", "Ta", "O", "O", "O", "O", "O", "O", "O", "O", "O", "O", "O", "O", "Li", "Li", "Li", "Li", "Ta", "Ta", "Ta", "Ta", "O", "O", "O", "O", "O", "O", "O", "O", "O", "O", "O", "O", "Li", "Li", "Li", "Li", "Ta", "Ta", "Ta", "Ta", "O", "O", "O", "O", "O", "O", "O", "O", "O", "O", "O", "O", "Li", "Li", "Li", "Li", "Ta", "Ta", "Ta", "Ta", "O", "O", "O", "O", "O", "O", "Ir", "Ir", "Ir", "Ir", "Ir", "Ir", "Ir", "Ir", "Ir", "Ir", "Ir", "Ir", "Ir", "Ir", "Ir", "Ir", "Ir", "Ir", "Ir", "Ir", "Ir", "Ir", "Ir", "Ir", "Ir", "Ir", "Ir", "Ir", "Ir", "Ir", "Ir", "Ir", "Ir", "Ir", "Ir", "Ir", "Ir", "Ir", "Ir", "Ir", "Ir", "Ir", "Ir", "Ir"], "positions_angstrom": [[-5.466, 0.146, 5.868], [-12.945, 0.146, 5.868], [-8.052, -0.55, 6.548], [-7.571, 4.885, 6.548], [-7.205, 2.365, 6.185], [-7.687, -3.07, 6.185], [-6.702, -1.518, 5.5], [-6.221, 3.917, 5.5], [-11.514, -0.266, 7.16], [-4.035, -0.266, 7.16], [-8.926, -2.094, 7.436], [-8.445, 3.341, 7.436], [-6.665, 0.72, 7.097], [-7.146, -4.715, 7.097], [-10.702, -1.953, 7.128], [-3.223, -1.953, 7.128], [-13.277, -0.723, 8.332], [-5.798, -0.723, 8.332], [-8.872, -3.904, 8.319], [-8.391, 1.531, 8.319], [-8.604, -1.261, 9.078], [-8.123, 4.174, 9.078], [-5.748, 1.802, 8.541], [-6.229, -3.633, 8.541], [-3.409, 0.478, 9.152], [-10.888, 0.478, 9.152], [-4.297, 3.025, 8.436], [-4.778, -2.41, 8.436], [-7.641, -2.754, 9.97], [-7.16, 2.681, 9.97], [-5.335, 0.293, 9.916], [-12.814, 0.293, 9.916], [-1.669, 0.529, 9.919], [-9.148, 0.529, 9.919], [-7.137, 0.518, 10.551], [-7.619, -4.917, 10.551], [-9.756, -3.256, 10.812], [-9.275, 2.178, 10.812], [-12.432, -1.342, 10.831], [-4.899, -1.32, 10.834], [-4.674, 1.402, 11.476], [-12.174, 1.402, 11.491], [-9.506, -0.496, 11.518], [-2.006, -0.512, 11.512], [-6.87, 3.193, 11.856], [-7.374, -2.214, 11.816], [-7.562, -0.011, 12.463], [-7.158, 5.442, 12.457], [-11.084, 0.009, 12.485], [-3.658, -0.08, 12.37], [-9.32, -2.342, 12.474], [-8.796, 3.082, 12.516], [-5.042, 3.02, 12.385], [-5.541, -2.371, 12.357], [-11.143, -2.063, 13.053], [-3.644, -2.218, 13.034], [-13.335, -0.538, 13.358], [-5.781, -0.576, 13.382], [-8.961, -3.916, 13.426], [-8.432, 1.465, 13.403], [-8.655, -1.202, 14.01], [-8.195, 4.262, 14.06], [-5.357, 2.174, 14.182], [-5.987, -3.129, 14.131], [-3.375, 0.367, 14.17], [-10.935, 0.473, 14.491], [-11.635, -2.28, 14.944], [-10.777, 2.699, 14.859], [-7.88, -2.681, 14.949], [-7.301, 2.74, 15.048], [-5.147, 0.325, 14.912], [-12.868, 0.51, 14.816], [-1.71, 0.393, 15.216], [-9.054, 0.274, 15.199], [-7.053, 0.481, 15.536], [-7.732, -4.528, 15.54], [-10.156, -3.186, 15.575], [-9.132, 2.163, 15.638], [-12.837, -1.042, 16.016], [-4.518, -1.354, 15.929], [-13.317, 6.257, 17.488], [-10.635, 5.311, 17.374], [-8.126, 4.33, 17.608], [-12.486, 8.69, 17.556], [-16.817, 4.802, 17.557], [-14.275, 3.787, 17.646], [-11.694, 2.814, 17.562], [-16.029, 7.324, 17.597], [-9.723, 7.754, 17.521], [-15.053, 1.297, 17.56], [-19.425, 5.791, 17.554], [-14.193, 7.99, 19.406], [-11.573, 7.0, 19.359], [-9.001, 6.022, 19.403], [-6.326, 5.016, 19.437], [-17.749, 6.523, 19.401], [-15.138, 5.547, 19.424], [-12.505, 4.56, 19.431], [-9.854, 3.559, 19.452], [-18.587, 3.998, 19.41], [-15.989, 3.024, 19.428], [-13.352, 2.056, 19.427], [-13.344, 6.262, 21.339], [-10.712, 5.274, 21.339], [-8.079, 4.285, 21.339], [-12.445, 8.732, 21.339], [-16.875, 4.78, 21.339], [-14.243, 3.791, 21.339], [-11.61, 2.803, 21.339], [-15.976, 7.25, 21.339], [-9.813, 7.744, 21.339], [-15.141, 1.321, 21.339], [-19.507, 5.768, 21.339], [-14.211, 7.991, 23.256], [-11.578, 7.003, 23.256], [-8.946, 6.015, 23.256], [-6.314, 5.026, 23.256], [-17.742, 6.509, 23.256], [-15.109, 5.521, 23.256], [-12.477, 4.532, 23.256], [-9.845, 3.544, 23.256], [-18.64, 4.038, 23.256], [-16.008, 3.05, 23.256], [-13.376, 2.062, 23.256]]}, "notes_on_the_results": {"warnings": ["The film lies on a reconstruction that, when bare, is 0.21 J/m² above the other. The work to part assumes that the face has time to rebuild as it's bared, and would be 1.84 J/m² if it hadn't. A film that is laid cold may stay on the lower reconstruction, where it takes 0.68 J/m² to part.", "The face's reconstructions come from short searches, so the film or the bare face may prefer yet another."], "why_null": "work_to_part_by_PET_MAD_J_per_m2 and given_back_as_sides_relax_J_per_m2 weren't calculated for the slabs that give the work to part."}, "run_times": ["search of a film's placings with PET-MAD (124 atoms): 289 s on 16 vCPUs (AMD EPYC).", "r²SCAN+rVV10 relaxation of a slab, 5 runs (44 to 124 atoms): 52 to 472 s each on 16 vCPUs (AMD EPYC, Intel Xeon).", "r²SCAN+rVV10 single point of a bare slab, 2 runs (80 atoms): 66 to 316 s each on 16 vCPUs (Intel Xeon).", "r²SCAN+rVV10 single point of a bare film in the DFT code, 2 runs (44 atoms): 55 to 121 s each on 16 vCPUs (Intel Xeon).", "r²SCAN+rVV10 single point of a joined cell, 2 runs (124 atoms): 180 to 186 s each on 16 vCPUs (Intel Xeon).", "r²SCAN+rVV10 single point of a crystal (10 atoms): 6 s on 16 vCPUs (Intel Xeon).", "HSE06 single point of a crystal (10 atoms): 11 s on 16 vCPUs (AMD EPYC).", "search of a film's placings with PET-MAD (124 atoms): 104 s on 16 vCPUs (Intel Xeon).", "r²SCAN+rVV10 relaxation of a joined cell (124 atoms): 740 s on 16 vCPUs (Intel Xeon).", "r²SCAN+rVV10 relaxation of a bare slab, 2 runs (80 atoms): 175 to 382 s each on 16 vCPUs (AMD EPYC).", "r²SCAN+rVV10 relaxation of a bare film in the DFT code, 2 runs (44 atoms): 232 to 370 s each on 16 vCPUs (Intel Xeon)."]}